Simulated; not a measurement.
{"formula": "Mo9O26", "space_group": "P2/c", "property": "orbital make-up of the electronic states", "method": {"name": "r²SCAN+U (U = 2.7 eV on Mo), with Löwdin's projections of the states", "program": "our DFT code", "known_error": "In our tests on eleven compounds of Cr to Ni, VASP's U, which acts on other orbitals than our DFT code's, gave the d states 1 to 9 points more of the valence edge, in one made the lowest empty state another band's, and moved the d states' centre up by up to 0.4 eV and the anion's p down by up to 0.6 in the five where those were compared, while another choice of orbitals often changes a share by 10 to 60% of itself."}, "notes": ["Our DFT code projects the states on free atoms' orbitals, made orthogonal by Löwdin's method, and our own script averages over energy, so counts and shares are approximate.", "A shell's centre is the mean energy of the middle 80% of its filled states, over all its element's atoms, and its marks are the means around their 10% and 90% points. Its count includes its share of the bonds, so a formally empty shell has one too.", "What a shell has below the lowest energy that is counted, as in the 2s bands of N, O and F, is left out, so its count can be short.", "Energies are from the valence-band top, and states are counted down to −12 eV. A shell may have gaps between its marks, so its centre is a mean and needn't be a level. Weight in a distant band can pull a mark far out, and the centre too.", "The U lowers the filled states of the shell that it acts on and raises the empty ones, so these figures depend on its size.", "The shares of the highest filled and the lowest empty state are means over any states that are degenerate with them. Those within 0.3 eV can differ, since a flatter band nearby can outweigh that state.", "The rest of the states lies in shells that aren't named, such as most elements' outer s, or in no orbital, as between the atoms. Most metals' empty p shells aren't projected on, so their neighbours' counts and shares take in part of that weight.", "The remaining notes are on the crystal's structure and ground state.", "r²SCAN+U can choose the wrong magnetic order, or give one to a crystal that really has none."], "caution": "The crystal's structure or ground state is in some doubt; see the notes after the results.", "values": {"filled_shells": {"Mo 4d": {"electrons_per_atom": 3.3, "centre_eV": -6.14, "lower_mark_eV": -7.9, "upper_mark_eV": -3.6}, "O 2p": {"electrons_per_atom": 4.7, "centre_eV": -4.66, "lower_mark_eV": -7.3, "upper_mark_eV": -2.7}}, "shares_within_0.3_eV_of_the_valence_band_top_percent": {"Mo 4d": 70, "O 2p": 28, "the rest": 3}, "shares_within_0.3_eV_of_the_conduction_band_bottom_percent": {"Mo 4d": 70, "O 2p": 26, "the rest": 3}, "shares_of_the_highest_filled_state_percent": {"Mo 4d": 66, "O 2p": 31, "the rest": 3}, "shares_of_the_lowest_empty_state_percent": {"Mo 4d": 75, "O 2p": 21, "the rest": 4}}, "structure": {"cell": {"a": 14.616, "b": 4.058, "c": 16.973, "beta": 95.32}, "sites": [["Mo", "2e", 0, 0.0827, 0.25], ["Mo", "4g", 0.1108, 0.0818, 0.9555], ["Mo", "4g", 0.221, 0.0858, 0.6613], ["Mo", "4g", 0.3345, 0.0872, 0.3671], ["Mo", "4g", 0.4526, 0.0916, 0.5819], ["O", "2a", 0, 0, 0], ["O", "2e", 0, 0.5007, 0.25], ["O", "4g", 0.0598, -0.0028, 0.3539], ["O", "4g", 0.1149, 0.011, 0.7059], ["O", "4g", 0.1146, 0.5007, 0.9578], ["O", "4g", 0.1728, 0.0096, 0.561], ["O", "4g", 0.2282, 0.4945, 0.164], ["O", "4g", 0.234, 0.004, 0.4181], ["O", "4g", 0.2877, 0.0132, 0.2674], ["O", "4g", 0.3396, 0.4925, 0.8711], ["O", "4g", 0.347, 0.0106, 0.623], ["O", "4g", 0.4208, 0.0024, 0.4705], ["O", "4g", 0.4538, 0.4876, 0.0777], ["O", "4g", 0.4604, 0.0111, 0.8359]], "relaxed_in": "r²SCAN+U (U = 2.7 eV on Mo)", "starting_structure": "a calculated one from the Materials Project"}, "ground_state": {"method": "r²SCAN+U", "program": "our DFT code", "energy_above_hull_meV_per_atom": 0, "magnetic_order": "ferrimagnetic", "kind_of_order_is_decided_in_this_method": false}, "notes_on_the_results": {"notes": ["The remaining notes are on the crystal's structure and ground state.", "The magnetic order is undecided, since the lowest states are too close to rank with confidence.", "The electrons with a U may settle in several states, and this is the lowest that a search found in this cell.", "Where a spin is spread over several atoms, as here, the gap in r²SCAN+U was mostly from a tenth to nearly all of HSE06's in our tests."]}, "run_times": {"this_property": ["Our DFT code, r²SCAN+U single point with density of states (70 atoms, 63 k-points, 224-point k-mesh for the density of states, spin-polarised): 15 min on 16 vCPUs (AMD EPYC)."]}}